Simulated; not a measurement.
{"formula": "NaCdVO4", "space_group": "Cmcm", "property": "relaxed structure and formation energy", "method": {"name": "r²SCAN", "program": "dft", "known_error": "On oxides and halides in our tests, it missed measured formation enthalpies by 0.07 eV per atom and volumes by 1% on average. Its competing phases and elements may have used any of our builds. Put on one zero, their energies agreed within 0.13 meV per atom in nine of ten, but about one magnetic run in fifty ended in another state."}, "notes": ["A learned potential took the relaxation's first steps, and DFT finished it. No distortion of lower symmetry was looked for, except any that an order of spins or orbitals brings, so the crystal may be unstable against one.", "The hull is built from a list of measured and predicted phases of these elements, in the same method. Most of those were relaxed by a learned potential and then loosely by DFT, which in a few left the potential's cell as it was.", "In our tests the cohesive energies of 22 transition metals missed by 0.4 eV per atom on average, and a compound carries its elements' errors in proportion.", "A label such as O1 counts that element's sites, in the structure's order.", "The formation energy is relative to bcc Na, hcp Cd, bcc V and O₂ molecules.", "The relaxed crystal is itself among the listed phases, one from the Materials Project.", "In a chromate or an alkali metal's vanadate, the gap in r²SCAN can be too wide, as four were by 15 to 23% in our tests."], "structure": {"cell": {"a": 6.035, "b": 9.282, "c": 6.791}, "sites": [["Na", "4a", 0, 0, 0], ["Cd", "4c", 0, 0.3205, 0.25], ["V", "4c", 0, 0.6402, 0.25], ["O", "8f", 0, 0.2508, 0.5458], ["O", "8g", 0.2263, 0.5294, 0.25]], "relaxed_in": "r²SCAN", "before_relaxation": {"source": "a calculated one from the Materials Project", "space_group": "Cmcm", "cell": {"a": 6.217, "b": 9.515, "c": 6.875}, "sites": [["Na", "4a", 0, 0, 0], ["Cd", "4c", 0, 0.3246, 0.25], ["V", "4c", 0, 0.6398, 0.25], ["O", "8f", 0, 0.2513, 0.5443], ["O", "8g", 0.224, 0.5293, 0.25]]}}, "values": {"formation_energy_eV_per_atom": -2.135, "energy_above_hull_meV_per_atom": 63, "cohesive_energy_eV_per_atom": 4.73, "band_gap_eV": 3.22, "gap_is_direct": false, "least_direct_gap_eV": 3.34, "density_g_per_cm3": 4.37, "volume_Å3_per_atom": 13.59, "magnetic_order": "none", "dimensions_of_bonding": 3, "is_polar": false, "nearest_neighbours_Å": {"V–O": 1.71, "Cd–O": 2.11, "Na–O": 2.35}, "neighbours": {"Na": "6 O (2 at 2.35 and 4 at 2.38 Å) [NaO₆ octahedron]", "Cd": "4 O (2 at 2.11 and 2 at 2.37 Å, the nearest two 144° apart) [CdO₄, with angles of 70, 105 and 144°]", "V": "4 O (2 at 1.71 and 2 at 1.72 Å) [VO₄ tetrahedron]", "O1": "1 V at 1.72 Å, 1 Cd at 2.11 Å and 1 Na at 2.35 Å", "O2": "1 V at 1.71 Å, 1 Cd at 2.37 Å and 2 Na at 2.38 Å"}, "shortest_distances_of_other_pairs_Å": {"Cd–V": 2.97, "Na–Na": 3.4, "Na–Cd": 3.43, "Na–V": 3.7}, "lowest_mixture_of_other_formulas": [{"formula": "NaCd4V3O12", "space_group": "I-42d", "share_of_atoms": 0.571, "formation_energy_eV_per_atom": -2.09, "structure_is_by_analogy": true}, {"formula": "Na4V2O7", "space_group": "C2/c", "share_of_atoms": 0.371, "formation_energy_eV_per_atom": -2.414, "structure_is_from": "the Materials Project"}, {"formula": "CdO", "space_group": "Fm-3m", "share_of_atoms": 0.057, "formation_energy_eV_per_atom": -1.257, "structure_is_from": "the Materials Project"}], "energy_above_that_mixture_meV_per_atom": 27}, "measured": ["Measured: volume 13.19 Å³/atom (diffraction)."], "notes_on_the_results": {"notes": ["Through its 6 O, Na shares edges with 2 Na, and corners with 6 Cd and 6 V. Through its 4 O, Cd shares an edge with 1 V, and corners with 6 Na and 2 V. Through its 4 O, V shares an edge with 1 Cd, and corners with 6 Na and 2 Cd.", "The crystal lies 63 meV per atom above another structure of this formula, one from the Materials Project in space group Cmcm too but with its atoms arranged differently. That structure has a formation energy of −2.198 eV per atom and 13.4 Å³ per atom, and is listed with 14 atoms in its primitive cell. On its own mesh of k-points, that structure's gap is 3.6 eV in r²SCAN.", "No moments survive from a start with parallel spins.", "The band gap is indirect, from the zone-boundary point k = (0, 1, 0) to a point near k = (0, 0.38, 0). The least direct gap lies at the zone-boundary point k = (0, 1, 0). Here k is in the reciprocal axes of the conventional cell."]}, "run_times": {"relaxation_and_ground_state": ["The learned potential PET-OMat, first guess at the structure, which DFT may not use (14 atoms): 10 s on 4 vCPUs (AMD EPYC).", "r²SCAN single point, 2 runs (14 atoms): 12 s (48 k-points, spin-polarised) and 13 s (192 k-points) on 4 vCPUs (AMD EPYC).", "r²SCAN relaxation (14 atoms, 48 k-points, 7 steps): 16 s on 4 vCPUs (AMD EPYC).", "r²SCAN single point with band energies, 3 runs (14 atoms, 48 k-points): from 7 s (bands at 13 k-points) to 15 s (bands at 78 k-points) on 4 vCPUs (AMD EPYC), summing to 31 s.", "Together these used 5.5 vCPU-minutes."]}}